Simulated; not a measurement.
{"material": "amorphous As₂₁S₇₉", "nominal_atomic_percent": {"As": 21.0, "S": 79.0}, "how_its_cells_were_made": "A learned potential (a NEP) cooled 6 melts of about 100 atoms (starting temperature 1200 K) at 0.7 K/ps, under 0.3 GPa, and another, PET-MAD, annealed them. VASP, in r²SCAN+rVV10 without spin, then relaxed each glass's atoms and volume at 0 K. The melts were cooled under a load, which was chosen to bring six trial glasses near their measured densities. So fast a quench leaves more disorder than a real glass has, and the composition may really crystallise or unmix.", "cell": "Number 2 of 6. One cell's values scatter about the glass's.", "atoms_in_the_cell": {"As": 20, "S": 77}, "structure": {"method": "A learned potential's quench, last relaxed in r²SCAN+rVV10 by our DFT code.", "cubic_cell_side_angstrom": 13.677, "positions_angstrom": {"As": [[7.67, 8.47, 6.71], [13.05, 9.93, 5.43], [6.4, 12.45, 12.19], [8.59, 4.92, 3.57], [12.44, 7.09, 3.15], [13.02, 3.3, 9.62], [8.05, 0.66, 6.99], [1.84, 2.07, 7.56], [11.0, 0.79, 13.57], [8.91, 4.03, 7.77], [10.02, 11.52, 6.67], [4.51, 4.83, 11.72], [0.86, 10.08, 11.79], [7.52, 0.56, 3.52], [6.71, 2.28, 11.26], [5.18, 6.53, 0.57], [4.47, 0.23, 5.2], [12.03, 13.25, 8.45], [6.28, 7.89, 3.9], [0.12, 4.52, 6.5]], "S": [[5.2, 1.82, 12.89], [2.33, 12.98, 2.96], [4.74, 10.45, 2.27], [7.2, 10.47, 9.3], [3.12, 11.76, 8.33], [4.85, 5.7, 9.61], [11.7, 12.97, 6.2], [13.32, 5.3, 8.58], [6.13, 0.28, 0.17], [12.83, 10.53, 13.26], [3.13, 11.96, 13.03], [6.47, 5.39, 12.76], [11.03, 9.5, 6.37], [1.49, 8.66, 8.05], [0.23, 7.9, 11.38], [2.37, 4.08, 6.66], [9.9, 5.94, 5.21], [10.1, 1.66, 11.69], [3.44, 6.53, 12.77], [4.41, 5.49, 3.7], [12.87, 0.1, 12.46], [0.73, 13.64, 4.05], [5.99, 7.11, 6.01], [10.75, 8.84, 11.21], [2.88, 6.15, 9.37], [10.21, 7.91, 9.47], [5.99, 9.13, 12.17], [9.54, 5.55, 0.39], [2.67, 11.28, 6.41], [11.04, 4.43, 1.18], [4.25, 12.39, 11.38], [4.79, 9.63, 4.16], [9.43, 1.91, 8.31], [12.75, 4.01, 11.79], [6.52, 8.7, 10.3], [10.26, 11.92, 8.93], [2.77, 8.25, 9.6], [9.03, 6.62, 2.07], [2.67, 9.95, 13.21], [9.74, 4.66, 9.78], [6.64, 11.13, 1.9], [13.16, 0.98, 2.75], [9.6, 13.26, 3.23], [13.53, 3.0, 2.84], [3.82, 0.73, 3.09], [13.45, 12.37, 0.19], [2.17, 7.88, 2.85], [8.61, 1.77, 5.12], [12.64, 10.43, 3.26], [9.74, 11.86, 1.76], [6.34, 10.24, 7.48], [9.92, 3.36, 2.58], [13.39, 2.27, 6.76], [11.29, 9.0, 2.73], [5.27, 2.31, 5.7], [7.1, 0.2, 10.55], [7.93, 9.24, 13.1], [2.51, 6.2, 4.05], [1.65, 3.42, 1.9], [0.61, 7.32, 1.7], [13.35, 7.68, 5.11], [0.83, 4.68, 12.57], [8.58, 2.72, 12.57], [10.6, 4.33, 6.24], [4.7, 4.65, 1.86], [9.6, 12.68, 13.54], [12.07, 7.67, 12.27], [13.47, 11.58, 9.11], [1.63, 3.03, 13.57], [1.47, 2.56, 9.78], [7.54, 9.31, 1.37], [8.81, 6.47, 9.99], [1.49, 12.77, 9.14], [6.44, 12.79, 4.91], [2.65, 9.16, 6.46], [8.17, 9.02, 4.59], [6.02, 1.75, 7.51]]}}, "density": {"method": "The volume that VASP's r²SCAN+rVV10 gave after the learned potential's quench.", "known_error": "It was about 4% under the measured density in 32 chalcogenide glasses and films.", "g_per_cm3": 2.57}, "thermal_conductivity": {"method": "Calculated by the harmonic theory of Allen and Feldman, in r²SCAN+rVV10 without spin, by our plane-wave PAW DFT code. That relaxed the cell's atoms again at its volume, to 0.003 eV/Å, and found its force constants by perturbation theory, at 300 eV and Γ. They were interpolated to 4×4×4 wavevectors, with the long-ranged forces of the Born charges. A mode's diffusivity sums its couplings to the others by the heat flux, and we gave that sum's delta function a Gaussian's standard deviation of 0.64 meV, which is four spacings of the lower half of the modes. The modes have Bose–Einstein statistics, and the structure is frozen at every temperature. Anharmonicity, the long free paths of sound waves, any electrons' heat and a film's interfaces are left out.", "known_error": "It usually reads low, and it failed its check on changes. For about 35 chalcogenide glasses and films at room temperature, it gave a median of about 0.75 of the measured value, and 0.6 to 1.15 for eight in ten. Most bulk selenides read about 0.7, as did Ge₂Sb₂Te₅, the best-measured film, while one laboratory's films and two Te-rich glasses mostly read high. It followed the changes among bulk Ge–Ga–Se glasses, but among like tellurides it did worse than assuming none. Other temperatures are unchecked, and many such glasses soften or crystallise below 600 K.", "at_300_k_w_per_m_k": 0.161, "along_x_y_and_z_at_300_k_w_per_m_k": [0.167, 0.142, 0.175], "by_temperature_w_per_m_k": {"100 K": 0.142, "150 K": 0.152, "200 K": 0.157, "250 K": 0.16, "300 K": 0.161, "400 K": 0.163, "500 K": 0.164, "600 K": 0.164}}, "dielectric_response": {"method": "Perturbation theory in r²SCAN+rVV10 by our DFT code, on one shifted k-point, with the ions' part from the harmonic modes at Γ. One soft mode can dominate that part in a cell.", "known_error": "These weren't checked against measurements, and defect levels in a quenched cell's gap can inflate them. In 99 chalcogenide cells the electronic constant was a median 6% above that of a method in VASP, and the static one 9%.", "electronic_dielectric_constant": 5.29, "static_dielectric_constant": 6.3, "mean_born_charges_e": {"As": 1.66, "S": -0.43}}, "run_times": ["r²SCAN+rVV10 relaxation, perturbation theory with a field and Allen–Feldman sums in our DFT code (97 atoms): 522 s on 16 vCPUs (AMD EPYC)."]}